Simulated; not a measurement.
{"step": "acac* → CH3C(CH)O* + CH3CO*", "abbreviations": {"acac": "acetylacetonate, C5H7O2"}, "face": "RuAl(110)", "about": "Part of a network of reactions for the thermal atomic layer deposition of RuAl on itself. The slab was cut from the crystal at rev-vdW-DF2's lattice (a = 2.993 Å), and is 6.3 Å thick, with its lowest 50% of atoms held and Al and Ru outermost. In rev-vdW-DF2 its surface energy is 42% above that of the lowest face that was tried, (100), at chemical potentials midway between those of the film's equilibria with its two neighbouring solids. In rev-vdW-DF2's tests of this slab with Cl, CO and an adatom, a finer k-mesh than the energies' moved an energy of adsorption by up to 0.007 eV (0.4%), a wider cell (where the site was the same) by 0.01 eV (0.6%), and more held layers by 0.05 eV (2.7%), where the percentages are of those energies' mean size. The clean slab has no moment in rev-vdW-DF2, but r²SCAN+rVV10 has a magnetic state that is 1 meV an atom lower, which isn't used.", "method": "Plane-wave PAW DFT in our DFT code. rev-vdW-DF2 made the structures and vibrations, from starts that learned potentials proposed, and r²SCAN+rVV10, optB88-vdW and RPBE are single points on those structures. optB88-vdW is close kin to rev-vdW-DF2, so their agreement shows little, and RPBE has no dispersion, so it binds large fragments too weakly. A star marks what is adsorbed. Each fragment is alone in its cell on a clean face, where a film that grows is crowded and rough. Energies are electronic, with no zero-point energy unless they say so. The slab is Al32Ru32, with its lowest 32 atoms held, in a cell of 1.01 nm² by 22.5 Å, with a dipole correction. Its k-mesh is 2×2 shifted for structures and 3×3 for energies, which are extrapolated from a Gaussian smearing of 0.2 eV. Each energy had a search for lower electronic states. rev-vdW-DF2's also tested for a magnet, and the other methods have spin only where it found one. Wavenumbers are with the slab held still, so by the reduced mass the stretch of a bond to one of its atoms is too low, by up to about half where that atom is much the lighter. Reactants and products are each at their lowest found, and apart, from runs that aren't among those timed here. Atoms count as bonded within 1.22 times the sum of their covalent radii plus 0.1 Å, and hollows of different stacking aren't told apart.", "search": "The learned potential PET-MAD began 18 scans and 40 guesses with the bonds half made, and refined the lowest, which it also tried at 24 other places. Another learned potential climbed from 32 copies of the lowest tops. DFT tried 4 of the lowest paths, and a lower one may exist. Moves between sites and conformers are taken to be faster than the step. One calculator jumped between all these structures, which is the likely cause of any warning on its trajectory's energy.", "known_errors": ["Against 15 barriers of small molecules on Ru, Rh, Ir and NiAl, derived from measurements (three are those of functionals that match molecular beams, one of them RPBE), the mean absolute error was 0.41 eV (46% of the mean size) in rev-vdW-DF2, 0.50 (55%) in r²SCAN+rVV10, 0.35 (39%) in optB88-vdW and 0.16 (18%) in RPBE. On average rev-vdW-DF2 put the 7 from the gas 0.56 eV (77%) too low, the 5 splittings on the surface 0.29 eV (31%) too low and the 3 recombinations 0.28 eV (22%) too high. In rev-vdW-DF2, 29 differences between them of over 0.2 eV (0.87 on average) were 58% off, and 86% had the right sign. So rev-vdW-DF2 missed our pass mark (0.2 eV and 25%, with differences under 50% off and 85% right in sign). RPBE met it. Trends between faces are barely tested. No measured case had a halogen, a precursor or a large ligand, or was on Mo or a silicide.", "A random 162 steps were searched again on PET-MAD alone, about three times as hard and from another seed. In rev-vdW-DF2 its top was over 0.1 eV lower (about 14% of a typical barrier) in 24, and that much higher in 11. Only 10 of the lower ones were converged saddles that lead to the products, and those were at most 0.5 eV lower.", "As a test of the program alone, VASP made r²SCAN+rVV10 single points on the same structures for 1099 steps of smaller fragments without spin. Its barriers differed from our DFT code's by a mean 0.004 eV (0.6% of their mean size), and by at most 0.03."], "outcome": "The top is a saddle that was converged on DFT's forces, with a negative curvature along its mode. DFT relaxations from its two sides gave the structures before and after it. Those could stop at 0.05 eV/Å, so either may be a shelf and no true minimum.", "top_above_the_reactants_eV": {"rev-vdW-DF2": 0.74, "r²SCAN+rVV10": 0.77, "optB88-vdW": 0.77, "RPBE": 0.64, "range": "0.13 eV, 18% of their mean size (0.03 eV without RPBE)"}, "reaction_energy_eV": {"rev-vdW-DF2": -0.35, "r²SCAN+rVV10": -0.51, "optB88-vdW": -0.3, "RPBE": -0.47, "range": "0.21 eV, 52% of their mean size (0.21 eV without RPBE)", "signs": "agree"}, "rates": {"about": "By transition-state theory, at kT/h over the highest in free energy of the top and the two sides, with no tunnelling, diffusion or count of equivalent paths. Where two fragments meet, a constant is per site, and is to be multiplied by both coverages. The adsorbate's atoms vibrate harmonically on a rigid slab, with imaginary modes and those under 50 cm⁻¹ raised to that, which understates the entropy of what is loosely bound.", "°C": [200, 300, 400], "forward": {"rev-vdW-DF2_zero_point_change_to_the_top_eV": -0.07, "rev-vdW-DF2_prefactor_over_the_top_at_300_°C_per_s": "2.1e+13", "log10_rate_constant_per_s": {"rev-vdW-DF2": [6.1, 7.4, 8.3], "r²SCAN+rVV10": [5.7, 7.1, 8.1], "optB88-vdW": [5.8, 7.1, 8.1], "RPBE": [7.1, 8.3, 9.1], "range": [1.4, 1.2, 1.0], "range_without_RPBE": [0.4, 0.3, 0.2]}}, "backward": {"rev-vdW-DF2_zero_point_change_to_the_top_eV": 0.01, "rev-vdW-DF2_prefactor_over_the_top_at_300_°C_per_s": "3.9e+12", "log10_rate_constant_per_s": {"rev-vdW-DF2": [0.8, 2.9, 4.3], "r²SCAN+rVV10": [-1.2, 1.2, 2.9], "optB88-vdW": [1.1, 3.1, 4.5], "RPBE": [0.7, 2.8, 4.2], "range": [2.3, 1.9, 1.6], "range_without_RPBE": [2.3, 1.9, 1.6]}}}, "in_rev-vdW-DF2": {"apart": {"acac*": "C to 1 Ru (×3); O to 1 Al; O to 1 Al and 1 Ru", "CH3CO*": "C to 2 Ru; O to 1 Al and 1 Ru", "CH3C(CH)O*": "C to 1 Al and 2 Ru; C to 1 Ru; O to 1 Al and 1 Ru"}, "along_the_path": {"before": {"eV_against_the_top_on_the_structures_mesh": -0.44, "parting_C7–C9_Å": 1.46, "bonded": "C to 1 Ru (×2); O to 1 Al and 1 Ru (×2); C to 1 Al and 1 Ru"}, "top": {"eV_against_the_top_on_the_structures_mesh": 0.0, "parting_C7–C9_Å": 1.81, "bonded": "C to 1 Ru (×2); O to 1 Al and 1 Ru; C to 1 Al and 2 Ru; O to 1 Al"}, "after": {"eV_against_the_top_on_the_structures_mesh": -1.02, "parting_C7–C9_Å": 2.85, "bonded": "C to 1 Ru; O to 1 Al and 1 Ru (×2); C to 1 Al and 2 Ru; C to 2 Ru"}}, "at_the_top": {"bonds_to_the_slab_Å": {"C5–Ru(s)": [2.13], "O6–Al(s)": [1.94], "O6–Ru(s)": [2.32], "C7–Ru(s)": [2.18, 2.3], "C7–Al(s)": [2.3], "C9–Ru(s)": [2.04], "O14–Al(s)": [1.9]}, "own_bonds_Å": {"C1–C5": 1.5, "C5–O6": 1.35, "C5–C7": 1.46, "C7–C9": 1.81, "C9–C10": 1.51, "C9–O14": 1.32}, "bader_charge_e": -1.68, "bader_charges_e": {"C1": 0.04, "C5": 0.5, "O6": -1.24, "C7": -0.48, "C9": 0.57, "C10": 0.02, "O14": -1.27}, "work_function_eV": {"clean": 4.91, "with_it": 4.27}, "d_band_centre_of_the_bonded_atoms_when_clean_eV": -0.83, "largest_move_of_a_slab_atom_Å": 0.24, "wavenumbers_cm-1": "353i 110 121 132 149 187 197 218 231 248 301 335 355 441 503 535 594 610 818 908 945 965 988 1004 1071 1120 1203 1229 1293 1334 1354 1412 1414 1417 1424 2851 2920 2920 2980 2999 3038 3043", "structure_Å": "C1 0.00 0.00 3.30; H2 0.59 0.22 4.21; H3 -0.15 -1.09 3.24; H4 -0.97 0.50 3.40; C5 0.73 0.49 2.09; O6 1.79 -0.26 1.69; C7 0.61 1.86 1.58; H8 -0.23 2.38 2.07; C9 1.85 3.14 1.92; C10 2.70 2.74 3.10; H11 3.57 3.41 3.13; H12 3.05 1.70 3.03; H13 2.13 2.88 4.04; O14 1.31 4.34 2.02; Ru(s) 0.20 0.19 0.05; Al(s) 2.89 0.01 0.12; Al(s) -0.76 2.59 -0.11; Ru(s) 2.00 2.47 0.01; Al(s) 1.02 4.92 0.24"}}, "run_times": ["a search for a fragment's poses with the learned potential PET-MAD (78 atoms): 440 s on 16 vCPUs (Intel Xeon).", "a search for a step's saddles with the learned potential PET-MAD (78 atoms): 479 s on 16 vCPUs (AMD EPYC).", "rev-vdW-DF2 search for a saddle and its ends in our DFT code, with the learned potential PET-MAD choosing the steps, 2 runs (78 atoms): 403 to 497 s each on 16 vCPUs (AMD EPYC, Intel Xeon).", "rev-vdW-DF2 relaxation of a slab in our DFT code (64 atoms): 22 s on 16 vCPUs (AMD EPYC).", "rev-vdW-DF2 single point on a slab in our DFT code, with a search for lower electronic states, 3 runs (64 to 78 atoms): 40 to 566 s each on 16 vCPUs (Intel Xeon).", "r²SCAN+rVV10 single point on a slab in our DFT code, with a search for lower electronic states, 2 runs (64 to 78 atoms): 60 to 83 s each on 16 vCPUs (AMD EPYC).", "optB88-vdW single point on a slab in our DFT code, with a search for lower electronic states, 2 runs (64 to 78 atoms): 61 to 75 s each on 16 vCPUs (Intel Xeon).", "RPBE single point on a slab in our DFT code, with a search for lower electronic states, 2 runs (64 to 78 atoms): 22 s each on 16 vCPUs (AMD EPYC, Intel Xeon).", "searches for saddles and their ends with a learned potential, and not DFT (78 atoms): 6 s on one shared H100.", "rev-vdW-DF2 force constants of an adsorbate by finite differences in our DFT code, 3 runs (78 atoms): 296 to 492 s each on 16 vCPUs (AMD EPYC, Intel Xeon)."]}